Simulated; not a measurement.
{"formula": "TlSmW2O8", "space_group": "C2/c", "property": "orbital make-up of the electronic states", "method": {"name": "r²SCAN, with Löwdin's projections of the states", "program": "our DFT code", "known_error": "In our tests on 61 crystals, our DFT code and VASP agreed within 0.05 eV on a centre and 1 point on a share nine times in ten, but another choice of orbitals often changes a share by 10 to 60% of itself, and typically moves a centre by 0.1 eV, or by 0.3 for an early metal's d and 0.7 for a metal's p."}, "notes": ["Our DFT code projects the states on free atoms' orbitals, made orthogonal by Löwdin's method, and our own script averages over energy, so counts and shares are approximate.", "A shell's centre is the mean energy of the middle 80% of its filled states, over all its element's atoms, and its marks are the means around their 10% and 90% points. Its count includes its share of the bonds, so a formally empty shell has one too.", "What a shell has below the lowest energy that is counted, as in the 2s bands of N, O and F, is left out, so its count can be short.", "Energies are from the valence-band top, and states are counted down to −12 eV, or −17 for Tl 6s. A shell may have gaps between its marks, so its centre is a mean and needn't be a level. Weight in a distant band can pull a mark far out, and the centre too.", "The shares of the highest filled and the lowest empty state are means over any states that are degenerate with them. Those within 0.3 eV can differ, since a flatter band nearby can outweigh that state.", "The rest of the states lies in shells that aren't named, such as most elements' outer s, or in no orbital, as between the atoms. Most metals' empty p shells aren't projected on, so their neighbours' counts and shares take in part of that weight.", "The d shell of Sm is wide enough to take in part of the neighbours' states, so its weight in the filled states can be too high.", "These states are calculated without spin–orbit coupling, which would split Tl 6p and W 5d.", "The remaining notes are on the crystal's structure and ground state.", "Sm is calculated as trivalent, with its 4f electrons held in the core, so their moment and levels are left out. Its PAW file is pslibrary's, regenerated with an added f projector that was set by agreement with VASP.", "Sm's empty 4f level may really lie below the conduction band, and narrow the gap.", "The gap in r²SCAN is usually too narrow, unless a real 4f level lies inside it.", "The ground state's values with spin–orbit coupling are our DFT code's without it, plus the changes that VASP finds in r²SCAN, since our DFT code can't add it with our PAW files that hold 4f electrons in the core."], "values": {"filled_shells": {"Tl 6s": {"electrons_per_atom": 1.9, "centre_eV": -1.99, "lower_mark_eV": -5.1, "upper_mark_eV": -0.2}, "Tl 6p": {"electrons_per_atom": 0.4, "centre_eV": -2.88, "lower_mark_eV": -5.0, "upper_mark_eV": -0.9}, "Sm 5d": {"electrons_per_atom": 1.1, "centre_eV": -2.94, "lower_mark_eV": -5.1, "upper_mark_eV": -1.0}, "W 5d": {"electrons_per_atom": 3.1, "centre_eV": -4.04, "lower_mark_eV": -5.3, "upper_mark_eV": -2.0}, "O 2p": {"electrons_per_atom": 4.8, "centre_eV": -2.31, "lower_mark_eV": -4.9, "upper_mark_eV": -0.6}}, "shares_within_0.3_eV_of_the_valence_band_top_percent": {"O 2p": 61, "Tl 6s": 32, "W 5d": 4, "Tl 6p": 1, "Sm 5d": 1, "the rest": 2}, "shares_within_0.3_eV_of_the_conduction_band_bottom_percent": {"W 5d": 62, "O 2p": 22, "Sm 5d": 7, "Tl 6p": 6, "the rest": 3}, "shares_of_the_highest_filled_state_percent": {"O 2p": 51, "Tl 6s": 41, "W 5d": 5, "Sm 5d": 1, "Tl 6p": 1, "the rest": 2}, "shares_of_the_lowest_empty_state_percent": {"W 5d": 60, "O 2p": 19, "Sm 5d": 9, "Tl 6p": 8, "the rest": 3}}, "structure": {"cell": {"a": 10.77, "b": 10.604, "c": 7.599, "beta": 130.62}, "sites": [["Tl", "4e", 0, 0.2055, 0.25], ["Sm", "4e", 0, 0.7728, 0.25], ["W", "8f", 0.1944, 0.4991, 0.7334], ["O", "8f", 0.0252, 0.3941, 0.9744], ["O", "8f", 0.1299, 0.0775, 0.6901], ["O", "8f", 0.1885, 0.4285, 0.4402], ["O", "8f", 0.2313, 0.1567, 0.1324]], "relaxed_in": "r²SCAN", "starting_structure": "a measured one from the Crystallography Open Database"}, "ground_state": {"method": "r²SCAN", "program": "our DFT code", "energy_above_hull_meV_per_atom": 0, "magnetic_order_without_4f_moments": "none"}, "run_times": {"this_property": ["Our DFT code, r²SCAN single point with density of states (24 atoms, 80 k-points, 810-point k-mesh for the density of states): 87 s on 16 vCPUs (AMD EPYC)."]}}